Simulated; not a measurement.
{"molecule": "GeMe3(NEt2)", "what": "How (diethylamino)trimethylgermane ionises, takes up an electron and breaks into ions, in the gas", "formula": "C7H19GeN", "ligands": {"Me": "methyl", "NEt2": "diethylamido"}, "about": "Each species is calculated as one molecule in vacuum, in its lowest form found. Molecules are chosen to fill series, and some have never been made.", "series": ["The ions of MMe3(NEt2), in the gas", "The ions of Ge(NEt2)X3, in the gas", "The ions of GeMe3X, in the gas", "Ions by the loss of Me from MMe3(NEt2), in the gas", "Ions by the loss of X from Ge(NEt2)X3, in the gas", "Ions by the loss of Me from GeMe3X, in the gas", "Ions by the loss of NEt2 from MMe3(NEt2), in the gas", "Ions by the loss of NEt2 from Ge(NEt2)X3, in the gas", "Ions by the loss of X from GeMe3X, in the gas"], "method": {"program": "PySCF 2.15.1, with density fitting. Our own code converges most of its orbitals, by direct minimisation, moves the atoms, and does some of its sums in a faster order.", "structures": "Relaxed in ωB97X-D3(BJ) and def2-TZVP (def2-SVP on C and H past 12 atoms), with core potentials beyond Kr, and with diffuse s and p functions for an anion. Differences of its forces gave the harmonic vibrations. Hirshfeld's charges and spins rest on spherical, spin-restricted Hartree–Fock atoms in their ground configurations, with fractional fillings.", "search": "A neutral's shapes, conformers and spins were searched with the learned potential OrbMol-v2, and then with DFT. Each ion was relaxed in its likely spins, first in def2-SVP, from the neutral's structure, from forms that the potential proposed and, with up to 8 atoms, from stretched and bent ones. It's the lowest form that any start reached, even if its bonds changed. Other isomers weren't searched for, and may lie lower.", "energies": "Differences of single points on those structures, with all electrons and scalar relativity (X2C), in x2c-TZVPPall with diffuse s, p and d functions (on H, x2c-TZVPall with a diffuse s). Each electronic state is the lowest found in ωB97X-D3(BJ), and the other methods start from it. Open shells are unrestricted, and so is a singlet where that was found to lower it. The main method is ωB97M-V, whose VV10 term is added after convergence, and B2GP-PLYP is a double hybrid. Each species has the spin that is lowest in ωB97M-V, unless all three other functionals put another lower. PBE0, and r²SCAN more so, tend to spread a hole or an extra electron too widely, which makes such ions too stable. An anion counts only if it holds its electron, in ωB97M-V and at its own structure, since the energy of one that doesn't depends on the basis.", "shared_terms": "Every method's value includes the same spin–orbit shift, from two-component X2C with Boettger's screening, in a split-valence basis, with 30% exact and 70% non-collinear Slater exchange, whose spin part is scaled where a transition metal's spin would otherwise change. In tests that scaling itself lowered a state by up to 0.14 eV (2% of an ionisation energy), and which states had it isn't recorded. The shift can also miss much of a degenerate level's lowering, which matters most in small radicals of heavy metals. Adiabatic values and thresholds are for 0 K, with the same unscaled zero-point energies. Vertical ones have none. An affinity is positive where the anion lies below the neutral.", "neutrals_whose_search_was_refined_in_PBE0-D3(BJ)_in_dft": ["GeMe3(NEt2)", "GeMe2(NEt2)", "CH3", "GeMe3", "NEt2"]}, "checks_against_measurements": ["On 58 measured vertical ionisation energies of main-group molecules (all closed-shell, and mostly halides, hydrides and organics), ωB97M-V is off by a mean of 0.14 eV (1.3%), which passes the limit of 3% that was set beforehand, as do its trends. It had no case like this one, so this counts as unchecked.", "On 34 measured adiabatic ionisation energies of main-group molecules (mostly small hydrides, halides and alkyls, and none of Ga, In, Sn or Zn), ωB97M-V is off by a mean of 0.16 eV (1.6%), which passes the limit of 3% that was set beforehand, as do its trends. It had no case like this one, so this counts as unchecked.", "On 16 measured thresholds of dissociative ionisation (of halomethanes, three hydrides and three carbonyls), ωB97M-V is off by a mean of 0.25 eV (2.1%), which passes the limit of 3% that was set beforehand, as do its trends. It had no case like this one, so this counts as unchecked.", "Vertical affinities and the other thresholds have no check of their own."], "check_of_the_search": "120 of these molecules, of up to 25 atoms, were drawn at random and calculated again from other starts, with twice the search. Of 63 main-group ones, 59 kept their ionisation energies and adiabatic affinity within 0.05 eV (about 0.5% of an ionisation energy), and in 1 a value changed by over 0.2 eV or only one search found the ion. Of 57 with a transition metal, 54 kept their ionisation energies and adiabatic affinity within 0.05 eV (about 0.5% of an ionisation energy), and in none a value changed by over 0.2 eV or only one search found the ion.", "check_in_a_second_code": "Psi4 1.11 repeated ωB97M-V's single points for 56 small molecules drawn at random, from its own first guess and with no search for the electronic state. Of 99 adiabatic ionisation energies and affinities, 88 agree within 0.02 eV (about 0.2% of an ionisation energy, or 1% of an affinity), and 9 differ by over 0.1 eV. In 8 of those Psi4's total energies are the higher, as they would be if it stopped in a higher state. The median difference is 0.3 meV. ", "ionisation": {"vertical_ionisation_energy": {"eV": {"ωB97M-V": 7.53, "PBE0-D3(BJ)": 7.32, "r²SCAN-D4": 7.2, "B2GP-PLYP-D3(BJ)": 7.5}, "agreement": "They agree on its sign, and span 0.33 eV (4% of ωB97M-V's).", "of_which_eV": {"spin–orbit": 0.0}}, "adiabatic_ionisation_energy": {"eV": {"ωB97M-V": 7.07, "PBE0-D3(BJ)": 6.89, "r²SCAN-D4": 6.8, "B2GP-PLYP-D3(BJ)": 7.05}, "agreement": "They agree on its sign, and span 0.27 eV (4% of ωB97M-V's).", "of_which_eV": {"zero-point": 0.02, "spin–orbit": 0.0}}, "the_ion's_relaxation_from_the_neutral's_structure_in_ωB97M-V_eV": -0.48, "the_orbital_that_is_emptied_in_ωB97M-V": {"percent_on": {"N 2p": 70, "C 2p": 16, "H 1s": 8}, "rms_radius_Å": 1.7, "without_that_electron_it_is_a": "doublet"}}, "attachment": {"notes": ["At the neutral's structure, GeMe3(NEt2)⁻ isn't bound in these calculations, so no vertical affinity is given.", "No form of GeMe3(NEt2)⁻ was found that holds its electron and lies less than 1 eV above GeMe3(NEt2), in ωB97X-D3(BJ) and without zero-point energy."]}, "breaking": {"a_threshold_is": "The least energy that an electron has to bring, for two parts at rest in their lowest forms. An ion can appear later than that, since no barrier or rate of breaking is calculated, and attachment happens only at the molecule's resonances, which aren't calculated either. A negative threshold means that the step gives out energy. To break a bond into neutrals or an ion pair, an electron usually has to excite the molecule first, which can take several eV more than the energy given. Only the breaks that are listed were calculated, and another, such as one within a ligand or the loss of H2 or HX, may need less.", "breaks": [{"parts": [{"species": "GeMe2(NEt2)", "name": "(diethylamido)dimethylgermanium", "spins": {"GeMe2(NEt2)": "doublet", "GeMe2(NEt2)⁺": "singlet", "GeMe2(NEt2)⁻": "singlet"}, "in_ωB97M-V_eV": {"adiabatic ionisation energy": 5.57, "adiabatic electron affinity": 1.34}}, {"species": "CH3", "name": "methyl radical", "spins": {"CH3": "doublet", "CH3⁺": "singlet", "CH3⁻": "singlet"}, "in_ωB97M-V_eV": {"adiabatic ionisation energy": 9.74, "adiabatic electron affinity": 0.05}}], "thresholds": [{"bond dissociation energy at 0 K": "GeMe3(NEt2) → GeMe2(NEt2) + CH3", "eV": {"ωB97M-V": 3.29, "PBE0-D3(BJ)": 3.16, "r²SCAN-D4": 2.95, "B2GP-PLYP-D3(BJ)": 3.22}, "agreement": "They agree on its sign, and span 0.34 eV (10% of ωB97M-V's).", "of_which_eV": {"zero-point": -0.2, "spin–orbit": 0.0}}, {"dissociative ionisation": "e⁻ + GeMe3(NEt2) → GeMe2(NEt2)⁺ + CH3 + 2 e⁻", "eV": {"ωB97M-V": 8.86, "PBE0-D3(BJ)": 8.74, "r²SCAN-D4": 8.6, "B2GP-PLYP-D3(BJ)": 8.73}, "agreement": "They agree on its sign, and span 0.26 eV (3% of ωB97M-V's).", "of_which_eV": {"zero-point": -0.15, "spin–orbit": 0.0}, "dissociation_energy_of_GeMe3(NEt2)⁺_into_these_in_ωB97M-V_eV": 1.79}, {"dissociative ionisation": "e⁻ + GeMe3(NEt2) → GeMe2(NEt2) + CH3⁺ + 2 e⁻", "eV": {"ωB97M-V": 13.02, "PBE0-D3(BJ)": 13.15, "r²SCAN-D4": 13.1, "B2GP-PLYP-D3(BJ)": 13.0}, "agreement": "They agree on its sign, and span 0.15 eV (1% of ωB97M-V's).", "of_which_eV": {"zero-point": -0.16, "spin–orbit": 0.0}, "dissociation_energy_of_GeMe3(NEt2)⁺_into_these_in_ωB97M-V_eV": 5.95}, {"dissociative attachment": "e⁻ + GeMe3(NEt2) → GeMe2(NEt2)⁻ + CH3", "eV": {"ωB97M-V": 1.94, "PBE0-D3(BJ)": 1.96, "r²SCAN-D4": 1.74, "B2GP-PLYP-D3(BJ)": 1.96}, "agreement": "They agree on its sign, and span 0.22 eV (11% of ωB97M-V's).", "of_which_eV": {"zero-point": -0.3, "spin–orbit": 0.0}}, {"dissociative attachment": "e⁻ + GeMe3(NEt2) → GeMe2(NEt2) + CH3⁻", "eV": {"ωB97M-V": 3.23, "PBE0-D3(BJ)": 3.23, "r²SCAN-D4": 3.08, "B2GP-PLYP-D3(BJ)": 3.27}, "agreement": "They agree on its sign, and span 0.19 eV (6% of ωB97M-V's).", "of_which_eV": {"zero-point": -0.23, "spin–orbit": 0.0}}, {"ion pair": "e⁻ + GeMe3(NEt2) → GeMe2(NEt2)⁺ + CH3⁻ + e⁻", "eV": {"ωB97M-V": 8.8, "PBE0-D3(BJ)": 8.81, "r²SCAN-D4": 8.74, "B2GP-PLYP-D3(BJ)": 8.78}, "agreement": "They agree on its sign, and span 0.07 eV (1% of ωB97M-V's).", "of_which_eV": {"zero-point": -0.18, "spin–orbit": 0.0}}]}, {"parts": [{"species": "GeMe3", "name": "trimethylgermanium", "spins": {"GeMe3": "doublet", "GeMe3⁺": "singlet", "GeMe3⁻": "singlet"}, "in_ωB97M-V_eV": {"adiabatic ionisation energy": 6.23, "adiabatic electron affinity": 1.22}}, {"species": "NEt2", "name": "diethylaminyl radical", "spins": {"NEt2": "doublet", "NEt2⁺": "singlet", "NEt2⁻": "singlet"}, "in_ωB97M-V_eV": {"adiabatic ionisation energy, to NEt2⁺ (rearranged)": 5.09, "adiabatic electron affinity": 0.66}, "notes": ["NEt2⁺ has 1 stretched or broken C–H bond (1.97 Å) and 1 new N–H contact at a bonding distance (1.02 Å).", "In the search's def2-SVP, the lowest form with the neutral's bonds is a triplet 3.6 eV higher, which may not be a minimum."]}], "thresholds": [{"bond dissociation energy at 0 K": "GeMe3(NEt2) → GeMe3 + NEt2", "eV": {"ωB97M-V": 3.18, "PBE0-D3(BJ)": 3.02, "r²SCAN-D4": 2.87, "B2GP-PLYP-D3(BJ)": 3.25}, "agreement": "They agree on its sign, and span 0.38 eV (12% of ωB97M-V's).", "of_which_eV": {"zero-point": -0.16, "spin–orbit": 0.0}}, {"dissociative ionisation": "e⁻ + GeMe3(NEt2) → GeMe3⁺ + NEt2 + 2 e⁻", "eV": {"ωB97M-V": 9.41, "PBE0-D3(BJ)": 9.28, "r²SCAN-D4": 9.23, "B2GP-PLYP-D3(BJ)": 9.5}, "agreement": "They agree on its sign, and span 0.27 eV (3% of ωB97M-V's).", "of_which_eV": {"zero-point": -0.16, "spin–orbit": 0.0}, "dissociation_energy_of_GeMe3(NEt2)⁺_into_these_in_ωB97M-V_eV": 2.34}, {"dissociative ionisation": "e⁻ + GeMe3(NEt2) → GeMe3 + NEt2⁺ (rearranged) + 2 e⁻", "eV": {"ωB97M-V": 8.27, "PBE0-D3(BJ)": 8.19, "r²SCAN-D4": 8.13, "B2GP-PLYP-D3(BJ)": 8.31}, "agreement": "They agree on its sign, and span 0.18 eV (2% of ωB97M-V's).", "of_which_eV": {"zero-point": -0.03, "spin–orbit": 0.0}, "dissociation_energy_of_GeMe3(NEt2)⁺_into_these_in_ωB97M-V_eV": 1.2}, {"dissociative attachment": "e⁻ + GeMe3(NEt2) → GeMe3⁻ + NEt2", "eV": {"ωB97M-V": 1.96, "PBE0-D3(BJ)": 1.92, "r²SCAN-D4": 1.74, "B2GP-PLYP-D3(BJ)": 2.08}, "agreement": "They agree on its sign, and span 0.34 eV (17% of ωB97M-V's).", "of_which_eV": {"zero-point": -0.23, "spin–orbit": 0.0}}, {"dissociative attachment": "e⁻ + GeMe3(NEt2) → GeMe3 + NEt2⁻", "eV": {"ωB97M-V": 2.52, "PBE0-D3(BJ)": 2.44, "r²SCAN-D4": 2.27, "B2GP-PLYP-D3(BJ)": 2.58}, "agreement": "They agree on its sign, and span 0.31 eV (12% of ωB97M-V's).", "of_which_eV": {"zero-point": -0.24, "spin–orbit": 0.0}}, {"ion pair": "e⁻ + GeMe3(NEt2) → GeMe3⁻ + NEt2⁺ (rearranged) + e⁻", "eV": {"ωB97M-V": 7.05, "PBE0-D3(BJ)": 7.09, "r²SCAN-D4": 7.0, "B2GP-PLYP-D3(BJ)": 7.15}, "agreement": "They agree on its sign, and span 0.15 eV (2% of ωB97M-V's).", "of_which_eV": {"zero-point": -0.1, "spin–orbit": 0.0}}]}], "notes": ["In ωB97M-V the lowest dissociative ionisation here is e⁻ + GeMe3(NEt2) → GeMe3 + NEt2⁺ (rearranged) + 2 e⁻, at 8.27 eV. It's the lowest in the other methods too.", "Of the thresholds given, the lowest whose ion keeps its own bonds is e⁻ + GeMe3(NEt2) → GeMe2(NEt2)⁺ + CH3 + 2 e⁻, at 8.86 eV.", "In ωB97M-V the lowest dissociative attachment here is e⁻ + GeMe3(NEt2) → GeMe2(NEt2)⁻ + CH3, at 1.94 eV. Another is lower in PBE0-D3(BJ)."]}, "structures": [{"species": "GeMe3(NEt2)", "spin": "singlet", "in_ωB97X-D3(BJ)": {"parts": [{"part": "Ge", "count": 1, "Hirshfeld_charge_e": 0.43}, {"part": "Me", "count": 3, "distances_Å": {"Ge–C": 1.95}, "Hirshfeld_charge_e": -0.09}, {"part": "NEt2", "count": 1, "distances_Å": {"Ge–N": 1.843}, "Hirshfeld_charge_e": -0.15}], "angles_degrees": {"C–Ge–C": [109, 110, 111], "C–Ge–N": [107, 108, 112]}, "zero_point_energy_eV": 6.811, "atoms_Å": "Ge 0.000 0.000 0.000; C -0.903 -1.725 0.104; H -1.001 -2.049 1.152; H -1.907 -1.655 -0.339; H -0.339 -2.498 -0.439; C -1.057 1.391 0.861; H -1.239 1.120 1.913; H -2.030 1.506 0.361; H -0.538 2.361 0.844; C 1.753 -0.152 0.859; H 2.271 0.818 0.872; H 2.386 -0.872 0.318; H 1.647 -0.503 1.897; C 1.435 2.592 -1.824; C 0.165 1.822 -2.198; N 0.148 0.427 -1.787; C 0.909 -0.478 -2.636; C 0.132 -0.928 -3.874; H 1.410 3.621 -2.220; H 2.336 2.099 -2.223; H 1.548 2.655 -0.729; H -0.709 2.332 -1.759; H 0.016 1.873 -3.292; H 1.187 -1.372 -2.051; H 1.871 -0.024 -2.948; H -0.167 -0.066 -4.492; H 0.739 -1.599 -4.504; H -0.785 -1.459 -3.575"}}, {"species": "GeMe3(NEt2)⁺", "spin": "doublet", "⟨S²⟩_in_ωB97M-V": 0.75, "starts_relaxed": {"by the learned potential": 32, "by DFT": 3}, "in_ωB97X-D3(BJ)": {"parts": [{"part": "Ge", "count": 1, "Hirshfeld_charge_e": 0.49, "Hirshfeld_spin": 0.02}, {"part": "Me", "count": 3, "distances_Å": {"Ge–C": 1.933}, "Hirshfeld_charge_e": 0.0, "Hirshfeld_spin": 0.02}, {"part": "NEt2", "count": 1, "distances_Å": {"Ge–N": 1.976}, "Hirshfeld_charge_e": 0.52, "Hirshfeld_spin": 0.95}], "angles_degrees": {"C–Ge–C": [114, 115, 116], "C–Ge–N": [102, 103, 105]}, "zero_point_energy_eV": 6.835, "atoms_Å": "Ge 0.000 0.000 0.000; C -1.388 -1.346 0.015; H -1.706 -1.505 1.056; H -2.263 -1.028 -0.569; H -1.020 -2.305 -0.378; C -0.572 1.791 0.429; H -0.845 1.815 1.496; H -1.456 2.097 -0.148; H 0.237 2.520 0.276; C 1.649 -0.541 0.849; H 2.435 0.215 0.713; H 2.004 -1.512 0.476; H 1.458 -0.645 1.928; C -1.437 0.924 -3.175; C 0.034 1.142 -2.782; N 0.473 0.069 -1.918; C 1.192 -1.030 -2.526; C 2.680 -0.678 -2.694; H -1.746 1.736 -3.849; H -2.095 0.938 -2.295; H -1.570 -0.033 -3.702; H 0.670 1.172 -3.680; H 0.138 2.093 -2.239; H 0.741 -1.240 -3.510; H 1.082 -1.921 -1.890; H 3.152 -0.482 -1.722; H 3.191 -1.531 -3.164; H 2.814 0.202 -3.339"}}], "run_times": ["ωB97X-D3(BJ) relaxations of a neutral species, with its vibrations, and its single points in four functionals and with spin–orbit coupling, and its ions at that structure, its Hartree–Fock orbitals and its dipole in small fields, in PySCF (28 atoms): 1,144 s on 16 vCPUs (AMD EPYC).", "search over the ions' shapes, conformers and spins, with the learned potential OrbMol-v2, 5 runs (4 to 28 atoms): 24 to 192 s each on 4 vCPUs (AMD EPYC).", "ωB97X-D3(BJ) relaxations of a cation, with its vibrations, and its single points in four functionals and with spin–orbit coupling, in PySCF (28 atoms): 1,447 s on 16 vCPUs (AMD EPYC).", "ωB97X-D3(BJ) relaxations of an anion, in PySCF (28 atoms): 804 s on 16 vCPUs (AMD EPYC).", "ωB97X-D3(BJ) relaxations of a neutral species, with its vibrations, and its single points in four functionals and with spin–orbit coupling, and its ions at that structure, its Hartree–Fock orbitals and its dipole in small fields, in PySCF (24 atoms): 1,357 s on 8 vCPUs (Intel Xeon).", "ωB97X-D3(BJ) relaxations of a cation, with its vibrations, and its single points in four functionals and with spin–orbit coupling, in PySCF (24 atoms): 1,302 s on 8 vCPUs (AMD EPYC).", "ωB97X-D3(BJ) relaxations of an anion, with its vibrations, and its single points in four functionals and with spin–orbit coupling, in PySCF (24 atoms): 1,550 s on 8 vCPUs (AMD EPYC).", "ωB97X-D3(BJ) relaxations of a neutral species, with its vibrations, and its single points in four functionals and with spin–orbit coupling, and its ions at that structure, its Hartree–Fock orbitals and its dipole in small fields, in PySCF, 3 runs (4 to 15 atoms): 35 to 705 s each on 4 vCPUs (AMD EPYC).", "ωB97X-D3(BJ) relaxations of a cation, with its vibrations, and its single points in four functionals and with spin–orbit coupling, in PySCF, 3 runs (4 to 15 atoms): 17 to 371 s each on 4 vCPUs (AMD EPYC).", "ωB97X-D3(BJ) relaxations of an anion, with its vibrations, and its single points in four functionals and with spin–orbit coupling, in PySCF, 3 runs (4 to 15 atoms): 29 to 432 s each on 4 vCPUs (AMD EPYC)."]}